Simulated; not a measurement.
{"formula": "CaZn2Ti2O7", "space_group": "Imm2", "property": "relaxed structure and formation energy", "method": {"name": "r²SCAN", "program": "dft", "known_error": "On oxides and halides in our tests, it missed measured formation enthalpies by 0.07 eV per atom and volumes by 1% on average. Its competing phases and elements may have used one too. Put on one zero, their energies agreed within 0.13 meV per atom in nine of ten, but about one magnetic run in fifty ended in another state."}, "notes": ["A learned potential took the relaxation's first steps, and DFT finished it. No distortion of lower symmetry was looked for, except any that an order of spins or orbitals brings, so the crystal may be unstable against one.", "The hull is built from a list of measured and predicted phases of these elements, in the same method. Most of those were relaxed by a learned potential and then loosely by DFT, which in a few left the potential's cell as it was.", "In our tests the cohesive energies of 22 transition metals missed by 0.4 eV per atom on average, and a compound carries its elements' errors in proportion.", "A label such as O1 counts that element's sites, in the structure's order.", "The formation energy is relative to fcc Ca, hcp Zn, ω-Ti (lower in r²SCAN than its usual form) and O₂ molecules.", "Our list of phases has no other structure of this formula, so none was compared.", "In a wide-gap oxide of Ti, V, Nb, Ta, Mo or W, the gap in r²SCAN is typically 0 to 15% below the measured edge of absorption, by our tests."], "structure": {"cell": {"a": 3.569, "b": 16.103, "c": 4.915}, "sites": [["Ca", "2a", 0, 0, 0], ["Zn", "4d", 0, 0.2799, 0.4422], ["Ti", "4d", 0, 0.389, 0.939], ["O", "2b", 0, 0.5, 0.8087], ["O", "4d", 0, 0.1166, 0.3151], ["O", "4d", 0, 0.2665, 0.8498], ["O", "4d", 0, 0.3985, 0.3032]], "relaxed_in": "r²SCAN", "before_relaxation": {"source": "a calculated one from the Alexandria database", "space_group": "Imm2", "cell": {"a": 3.6, "b": 16.295, "c": 5.018}, "sites": [["Ca", "2a", 0, 0, 0], ["Zn", "4d", 0, 0.2806, 0.4372], ["Ti", "4d", 0, 0.3896, 0.935], ["O", "2b", 0, 0.5, 0.8016], ["O", "4d", 0, 0.1156, 0.3124], ["O", "4d", 0, 0.2674, 0.842], ["O", "4d", 0, 0.3991, 0.2947]]}}, "values": {"formation_energy_eV_per_atom": -2.761, "energy_above_hull_meV_per_atom": 58, "cohesive_energy_eV_per_atom": 5.62, "band_gap_eV": 3.06, "gap_is_direct": false, "least_direct_gap_eV": 3.53, "density_g_per_cm3": 4.45, "volume_Å3_per_atom": 11.77, "magnetic_order": "none", "dimensions_of_bonding": 3, "is_polar": true, "nearest_neighbours_Å": {"Ti–O": 1.8, "Zn–O": 1.99, "Ca–O": 2.34}, "neighbours": {"Ca": "8 O (2 at 2.34, 2 at 2.43 and 4 at 2.61 Å)", "Zn": "5 O (4 at 1.99 to 2.03 and 1 at 2.70 Å) [ZnO₄ tetrahedron, angles 101 to 128°; 1 more O at 2.92 Å]", "Ti": "5 O at 1.80 to 2.02 Å [TiO₅ square pyramid]", "O1": "2 Ti at 1.90 Å (141° apart) and 2 Ca at 2.34 Å", "O2": "2 Ti at 1.89 Å (142° apart), 1 Ca at 2.43 Å and 1 Zn at 2.70 Å", "O3": "3 Zn (2 at 1.99 and 1 at 2.02 Å) and 1 Ti at 2.02 Å", "O4": "1 Ti at 1.80 Å, 1 Zn at 2.03 Å (Ti–O–Zn 105°) and 2 Ca at 2.61 Å"}, "shortest_distances_of_other_pairs_Å": {"Zn–Ti": 3.01, "Zn–Zn": 3.19, "Ca–Ti": 3.32, "Ca–Ca": 3.57, "Ti–Ti": 3.57, "Ca–Zn": 3.98}, "lowest_mixture_of_other_formulas": [{"formula": "CaTiO3", "space_group": "Pnma", "share_of_atoms": 0.417, "formation_energy_eV_per_atom": -3.447, "structure_is_from": "the Materials Project"}, {"formula": "Zn2Ti3O8", "space_group": "P4_332", "share_of_atoms": 0.361, "formation_energy_eV_per_atom": -2.822, "structure_is_from": "the Materials Project"}, {"formula": "ZnO", "space_group": "P6_3mc", "share_of_atoms": 0.222, "formation_energy_eV_per_atom": -1.636, "structure_is_from": "the Materials Project"}], "energy_above_that_mixture_meV_per_atom": 58}, "notes_on_the_results": {"notes": ["Through its 8 O, Ca shares faces with 2 Ca, edges with 4 Ti, and corners with 6 Zn and 4 Ti. Through its 5 O, Zn shares edges with 2 Ti, and corners with 3 Ca, 6 Zn (Zn–O–Zn 106 to 128°) and 2 Ti. Through its 5 O, Ti shares edges with 2 Ca and 2 Zn, and corners with 2 Ca, 2 Zn and 3 Ti (Ti–O–Ti 141 to 142°).", "No moments survive from a start with parallel spins.", "The band gap is indirect, from the zone-boundary point k = (0.5, 0.5, 0.5) to the zone-boundary point k = (0, 1, 0). The least direct gap lies at a point near k = (0, 1, 0.3). Here k is in the reciprocal axes of the conventional cell."]}, "run_times": {"relaxation_and_ground_state": ["The learned potential PET-MAD, first guess at the structure, which DFT may not use (12 atoms): 17 s on 4 vCPUs (AMD EPYC).", "r²SCAN single point, 2 runs (12 atoms): 26 s (80 k-points, spin-polarised) and 28 s (288 k-points) on 4 vCPUs (AMD EPYC).", "r²SCAN relaxation (12 atoms, 80 k-points, 6 steps): 28 s on 4 vCPUs (AMD EPYC).", "r²SCAN single point with band energies, 3 runs (12 atoms, 80 k-points): from 11 s (bands at 16 k-points) to 18 s (bands at 90 k-points) on 4 vCPUs (AMD EPYC), summing to 46 s.", "Together these used 9.7 vCPU-minutes."]}}